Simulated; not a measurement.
{"formula": "ZrAgB", "space_group": "R3m", "property": "orbital make-up of the electronic states", "method": {"name": "r²SCAN, with Löwdin's projections of the states", "program": "our DFT code", "known_error": "In our tests on 61 crystals, our DFT code and VASP agreed within 0.05 eV on a centre and 1 point on a share nine times in ten, but another choice of orbitals often changes a share by 10 to 60% of itself, and typically moves a centre by 0.1 eV, or by 0.3 for an early metal's d and 0.7 for a metal's p."}, "notes": ["Our DFT code projects the states on free atoms' orbitals, made orthogonal by Löwdin's method, and our own script averages over energy, so counts and shares are approximate.", "A shell's centre is the mean energy of the middle 80% of its filled states, over all its element's atoms, and its marks are the means around their 10% and 90% points. Its count includes its share of the bonds, so a formally empty shell has one too.", "Energies are from the Fermi level, and states are counted down to −12 eV, or −17 for Zr 4d and B 2p. A shell may have gaps between its marks, so its centre is a mean and needn't be a level. Weight in a distant band can pull a mark far out, and the centre too.", "Densities of states are of both spins, and are converged to about 5%, except beside narrow peaks and in dips. Those at the Fermi level are averaged over about 0.1 eV, so beside a steep edge they take in its tail.", "The rest of the states lies in shells that aren't named, such as most elements' outer s, or in no orbital, as between the atoms. Most metals' empty p shells aren't projected on, so their neighbours' counts and shares take in part of that weight."], "structure": {"cell": {"a": 3.18, "c": 31.142}, "sites": [["Zr", "3a", 0, 0, 0], ["Zr", "3a", 0, 0, 0.1096], ["Ag", "3a", 0, 0, 0.2571], ["Ag", "3a", 0, 0, 0.5196], ["B", "3a", 0, 0, 0.3881], ["B", "3a", 0, 0, 0.7214]], "relaxed_in": "r²SCAN", "starting_structure": "a calculated one from the Alexandria database"}, "values": {"filled_shells": {"Zr 4d": {"electrons_per_atom": 3.0, "centre_eV": -2.54, "lower_mark_eV": -6.9, "upper_mark_eV": -0.5}, "Ag 4d": {"electrons_per_atom": 9.8, "centre_eV": -4.9, "lower_mark_eV": -5.9, "upper_mark_eV": -3.9}, "B 2p": {"electrons_per_atom": 2.5, "centre_eV": -4.66, "lower_mark_eV": -9.0, "upper_mark_eV": -2.0}}, "states_at_the_fermi_level_per_eV_per_atom": 0.37, "mean_states_per_eV_per_atom_in_ranges_from_the_fermi_level": {"−1.5 to 0 eV": 0.4, "−0.3 to 0 eV": 0.31, "0 to 0.3 eV": 0.49, "0 to 1.5 eV": 0.45}, "shares_at_the_fermi_level_percent": {"Zr 4d": 60, "B 2p": 7, "Ag 4d": 3, "the rest": 30}, "states_at_the_fermi_level_per_eV_per_atom_of_its_element": {"Zr 4d": 0.66, "Ag 4d": 0.032, "B 2p": 0.074}}, "ground_state": {"method": "r²SCAN", "program": "our DFT code", "energy_above_hull_meV_per_atom": 83, "magnetic_order": "none"}, "notes_on_the_results": {"notes": ["Within 1.5 eV of the Fermi level the density of states, per eV and atom and averaged over about 0.1 eV, is highest (0.58) at +1.25 eV. Within 1.5 eV of the Fermi level it is lowest (0.25) at +0.75 eV."]}, "run_times": {"this_property": ["Our DFT code, r²SCAN single point with density of states (6 atoms, 13×13×13 k-mesh, 24×24×24 k-mesh for the density of states): 49 s on 16 vCPUs (AMD EPYC)."]}}